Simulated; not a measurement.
{"formula": "Ba2Cu(BO3)2", "space_group": "C2/m", "property": "effective masses", "method": {"name": "r²SCAN without spin–orbit coupling or phonons, as the bare bands' conductivity masses, averaged over each edge's carriers at 300 K", "program": "Our DFT code and BoltzTraP2 26.3.1", "known_error": "We have no test on magnets or on bands as narrow as its electrons' and holes', whose masses depend strongly on the functional, and whose real carriers often hop as small polarons."}, "notes": ["A carrier's mass is the harmonic mean over directions.", "The distance to the next band is the least at one k-point, among the states within 0.1 eV of the edge.", "The moments are held in their order, which a real crystal may have lost at 300 K. Another order, even of nearly the same energy, can halve or double a heavy mass.", "Values are capped at 50 mₑ. A heavier mass is only rough, and the interpolation's noise can make it far too light.", "The remaining notes are on the crystal's structure and ground state.", "r²SCAN can choose the wrong magnetic order, or give one to a crystal that really has none."], "caution": "Some of these results are doubtful; see the notes after them.", "structure": {"cell": {"a": 10.695, "b": 5.044, "c": 6.171, "beta": 115.59}, "sites": [["Ba", "4i", 0.1945, 0, 0.6961], ["Cu", "2a", 0, 0, 0], ["B", "4i", 0.4816, 0, 0.2233], ["O", "4i", 0.3447, 0, 0.1709], ["O", "8j", 0.0561, 0.2644, 0.255]], "relaxed_in": "r²SCAN", "starting_structure": "a calculated one from the Alexandria database"}, "values": {"electron_mass_mₑ": 4.5, "electron_masses_by_direction_mₑ": {"along b": 1.5, "at 6° from c": "over 50", "at 6° from the normal to the bc plane": "over 50"}, "electron_density_of_states_mass_mₑ": 15, "effective_density_of_conduction_states_at_300_K_per_cm3": 1.5e+21, "distance_to_the_next_conduction_band_of_its_spin_eV": 2.55, "hole_mass_mₑ": 8.0, "hole_masses_by_direction_mₑ": {"along b": 2.9, "at 14° from c": "over 50", "at 14° from the normal to the bc plane": "over 50"}, "hole_density_of_states_mass_mₑ": 17, "effective_density_of_valence_states_at_300_K_per_cm3": 1.8e+21, "distance_to_the_next_valence_band_of_its_spin_eV": 0.19}, "ground_state": {"method": "r²SCAN", "program": "our DFT code", "energy_above_hull_meV_per_atom": 6, "magnetic_order": "antiferromagnetic"}, "repeats": [{"of": "a calculation of effective masses", "report": ["Carrier masses, on the structure that our DFT code relaxed, by BoltzTraP2 on VASP's bands in r²SCAN without spin–orbit coupling, whose gap is 1.78 eV. They are averaged over the carriers in all of a band edge's valleys at 300 K, with one relaxation time.", "Electrons: 1.49 mₑ along b, 250 at 6° from c and 1100 at 6° from the normal to the bc plane, with a harmonic mean of 4.44. Their density-of-states mass, with all bands and valleys, is 15.0 mₑ. At the edge's own wavevector, the next band of its spin lies 3.14 eV higher. Among the states within 0.1 eV of the edge, that vertical distance falls to about 2.58 eV.", "Holes: 3.17 mₑ along b, 54 at 20° from [10−1] and 130 at 13° from [101], with a harmonic mean of 8.78. Their density-of-states mass, with all bands and valleys, is 17.6 mₑ. At the edge's own wavevector, the next band of its spin lies 0.49 eV lower. Among the states within 0.1 eV of the edge, that vertical distance falls to about 0.19 eV.", "A mass over 50 mₑ is only rough, and the interpolation's noise can make it far too light.", "The magnetic cell is twice as large as the crystal's primitive cell. That folds the bands, so the next band can be the same one, brought from another wavevector.", "Each run chooses its own uniform k-mesh, which here has 168 points, so part of any difference from another run may be the mesh's."], "run_times": {"this_calculation": ["BoltzTraP2, band interpolation and Boltzmann transport (22 atoms, 6 bands, 622 irreducible k-points): 6 s on 4 vCPUs (AMD EPYC)."]}}], "notes_on_the_results": {"notes": ["Electrons: 1.50 mₑ along b, 260 at 6° from c and 1100 at 6° from the normal to the bc plane, with a harmonic mean of 4.46. Their density-of-states mass, with all bands and valleys, is 15.0 mₑ. At the edge's own wavevector, the next band of its spin lies 3.12 eV higher. Among the states within 0.1 eV of the edge, that vertical distance falls to about 2.55 eV.", "Holes: 2.85 mₑ along b, 62 at 14° from c and 170 at 14° from the normal to the bc plane, with a harmonic mean of 8.03. Their density-of-states mass, with all bands and valleys, is 17.2 mₑ. At the edge's own wavevector, the next band of its spin lies 0.51 eV lower. Among the states within 0.1 eV of the edge, that vertical distance falls to about 0.19 eV.", "HSE06 puts a band edge in another valley, so the masses may differ from these.", "The gap of these bands, 1.79 eV, is well under HSE06's, 3.87, but HSE06 can overstate the gaps of such compounds, so either may be the nearer.", "The magnetic cell is twice as large as the crystal's primitive cell. That folds the bands, so the next band can be the same one, brought from another wavevector.", "The remaining notes are on the crystal's structure and ground state.", "The crystal lies 6 meV per atom above another structure of this formula, one from the Materials Project in space group Pnma.", "Without a U, the gap in r²SCAN of a compound with moments on an open d shell can be several times too narrow."]}, "run_times": {"this_property": ["Our DFT code, r²SCAN single point with band energies, 6 runs (22 atoms, 144 k-points, spin-polarised): from 21 s (bands at 2 k-points) to 87 s (bands at 320 k-points) on 16 vCPUs (AMD EPYC), summing to 5.9 min.", "BoltzTraP2, band interpolation and Boltzmann transport (22 atoms, 6 bands, 622 irreducible k-points): 8 s on 4 vCPUs (Intel Xeon).", "Together these used 95 vCPU-minutes."]}}